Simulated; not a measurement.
{"formula": "CsPCl6", "space_group": "R-3m", "property": "effective masses", "method": {"name": "r²SCAN+rVV10 without spin–orbit coupling or phonons, as the bare bands' conductivity masses, averaged over each edge's carriers at 300 K", "program": "The DFT code and BoltzTraP2 26.3.1", "known_error": "In our tests against HSE06 with spin–orbit coupling, r²SCAN's mean masses were 8% off for the electrons of 12 semiconductors and 13% off for the holes of nine, which were mostly too light."}, "notes": ["A carrier's mass is the harmonic mean over directions.", "The distance to the next band is the least at one k-point, among the states within 0.1 eV of the edge.", "Spin–orbit coupling splits a degenerate valence top, and can make the holes' density-of-states mass lighter.", "Coordinates of k are in the reciprocal axes of the conventional cell.", "The remaining notes are on the crystal's structure and ground state.", "The gap of a halide in r²SCAN+rVV10 is typically 25 to 35% too narrow, by our tests."], "structure": {"cell": {"a": 6.624, "c": 17.648}, "sites": [["Cs", "3a", 0, 0, 0], ["P", "3b", 0, 0, 0.5], ["Cl", "18h", 0.1538, 0.8462, 0.4297]], "relaxed_in": "r²SCAN+rVV10", "starting_structure": "a calculated one, made by putting other elements into a structure from the Materials Project or the Crystallography Open Database and relaxing it with the learned potential PET-OMat"}, "values": {"electron_mass_mₑ": 0.96, "electron_masses_by_direction_mₑ": {"in the ab plane": 0.68, "along c": 5.8}, "electron_density_of_states_mass_mₑ": 1.2, "effective_density_of_conduction_states_at_300_K_per_cm3": 3.4e+19, "conduction_bottom_at": "Γ", "distance_to_the_next_conduction_band_eV": 3.21, "hole_mass_mₑ": 2.4, "hole_masses_by_direction_mₑ": {"in the ab plane": 3.1, "along c": 1.6}, "hole_density_of_states_mass_mₑ": 5.9, "effective_density_of_valence_states_at_300_K_per_cm3": 3.6e+20, "valence_top_at": "zone-boundary point k = (0, 0, 1.5)", "distance_to_the_next_valence_band_eV": 0.0}, "ground_state": {"method": "r²SCAN+rVV10", "program": "dft", "energy_above_hull_meV_per_atom": 20, "magnetic_order": "none"}, "notes_on_the_results": {"notes": ["Two bands meet at the valence top, to within 5 meV.", "The remaining notes are on the crystal's structure and ground state.", "The crystal lies 20 meV per atom above another structure of this formula, one from OQMD in space group Pa-3."]}, "run_times": {"this_property": ["r²SCAN+rVV10 single point with band energies (8 atoms, 50 k-points, bands at 40 k-points): 8 s on 4 vCPUs (AMD EPYC).", "r²SCAN+rVV10 single point with band energies, 4 runs (8 atoms, 50 k-points): from 7 s (bands at 126 k-points) to 10 s (bands at 235 k-points) on 16 vCPUs, summing to 35 s.", "BoltzTraP2, band interpolation and Boltzmann transport (8 atoms, 4 bands, 365 irreducible k-points): 5 s on 4 vCPUs (AMD EPYC).", "Together these used 10 vCPU-minutes."]}}